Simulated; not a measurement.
{"formula": "Sr2Ca2Bi2Se", "space_group": "I4/mmm", "property": "lattice thermal conductivity", "of": {"temperature_K": 300}, "method": {"name": "harmonic phonons by finite displacements in r²SCAN+rVV10", "program": "Our DFT code for the forces and phonopy 4.13 for the interpolation, with our own scripts for the force constants and sums", "known_error": "In our tests of r²SCAN, 11 of 136 crystals with a measured structure had an imaginary mode, and in 7 crystals whose lowest mode was at 20i to 73i cm⁻¹, VASP's lay within 9 cm⁻¹ of it."}, "notes": ["Wavevectors q are in the reciprocal axes of the conventional cell.", "The vibrations are calculated without spin–orbit coupling, which can shift them with such heavy atoms.", "The remaining notes are on the crystal's structure and ground state.", "The ground state's two gaps alone don't show whether spin–orbit coupling has inverted the bands.", "Without spin–orbit coupling, the gap in r²SCAN+rVV10 of a compound of Pb, Bi or Po can be far wider than the real one, as it is in PbTe and Bi₂Te₃.", "With spin–orbit coupling a gap in r²SCAN+rVV10 is usually too narrow, unless the bands are inverted, so it needn't be nearer the real one than the gap without."], "structure": {"cell": {"a": 5.328, "c": 17.425}, "sites": [["Sr", "4e", 0, 0, 0.1771], ["Ca", "4c", 0, 0.5, 0], ["Bi", "4e", 0, 0, 0.3696], ["Se", "2a", 0, 0, 0]], "relaxed_in": "r²SCAN+rVV10", "starting_structure": "a calculated one from the Alexandria database"}, "values": {"conductivity_W_per_m_K": null}, "ground_state": {"method": "r²SCAN+rVV10", "program": "our DFT code", "energy_above_hull_meV_per_atom": 77, "magnetic_order": "none"}, "notes_on_the_results": {"notes": ["No conductivity was calculated, since the Boltzmann equation needs every phonon to be real.", "There are imaginary modes at 1 of the 4 wavevectors that were calculated. The lowest calculated mode is 60i cm⁻¹ at q = (1/2, 1/2, 0). It has 100% of its kinetic energy on Ca, and moves the atoms mostly perpendicular to c. Ca moves furthest. So the crystal would distort at 0 K, unless zero-point motion prevents it. Heat can make such a structure stable, which harmonic phonons can't show."]}, "run_times": {"this_property": ["Our DFT code, r²SCAN+rVV10 single point (7 atoms, 256 k-points): 30 s on 4 vCPUs (Intel Xeon).", "Our DFT code, r²SCAN+rVV10 single point, 24 runs: from 11 s (7 atoms, 256 k-points) to 56 s (14 atoms, 128 k-points) on 16 vCPUs, summing to 8.9 min.", "Our DFT code, r²SCAN DFPT permittivity and Born charges with their ground state (7 atoms, 100 k-points, further k-points of its own for the field's response): 22 s on 16 vCPUs (AMD EPYC).", "phonopy, phonon spectrum and thermal properties from given force constants (7 atoms): 2 s on 4 vCPUs (AMD EPYC).", "phonopy, phonon density of states from given force constants (7 atoms): 2 s on 4 vCPUs (AMD EPYC).", "Together these used 2.5 vCPU-hours."]}}